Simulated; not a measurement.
{"formula": "CuNiPt2O6", "space_group": "Cmmm", "property": "relaxed structure and formation energy", "method": {"name": "r²SCAN+U (U = 2.4 eV on Ni)", "program": "our DFT code", "known_error": "On oxides and halides with a U in our tests, it missed measured formation enthalpies by 0.03 eV per atom and volumes by 1% on average. Its competing phases and elements may have used any of our builds. Put on one zero, their energies agreed within 0.13 meV per atom in nine of ten, but about one magnetic run in fifty ended in another state."}, "notes": ["A learned potential took the relaxation's first steps, and DFT finished it. No distortion of lower symmetry was looked for, except any that an order of spins or orbitals brings, so the crystal may be unstable against one.", "The values with spin–orbit coupling rest on a further run, with no atom moved and the spins started along c. All the others leave it out. In our tests on six compounds, our DFT code and VASP differed by 0.01 eV per atom on average in the coupling's effect on the formation energy.", "The hull is built from a list of measured and predicted phases of these elements, in the same method. Most of those were relaxed by a learned potential and then loosely by DFT, which in a few left the potential's cell as it was.", "The energies of the metals with a U, and of O₂, F₂ and Cl₂, each have a shift that is fitted to measured formation enthalpies.", "A label such as O1 counts that element's sites, in the structure's order.", "The formation energy is relative to fcc Cu, Ni's fitted energy, fcc Pt and O₂'s fitted energy.", "Our list of phases has no other structure of this formula, so none was compared.", "r²SCAN binds monovalent Cu in oxides too weakly against divalent Cu and the metal, by about 0.1 eV for each Cu atom in our test against measurement. So it makes Cu₂O unstable against CuO and Cu, though the real one is stable.", "Its gap is called direct or indirect in the zone of the magnetic cell, which is twice as large as the crystal's primitive cell and folds its bands.", "r²SCAN+U can choose the wrong magnetic order, or give one to a crystal that really has none."], "caution": "Some of these results are doubtful; see the notes after them.", "structure": {"cell": {"a": 6.961, "b": 9.735, "c": 3.11}, "sites": [["Cu", "2a", 0, 0, 0], ["Ni", "2b", 0.5, 0, 0], ["Pt", "4f", 0.25, 0.25, 0.5], ["O", "4j", 0, 0.1416, 0.5], ["O", "8p", 0.194, 0.3733, 0]], "relaxed_in": "r²SCAN+U (U = 2.4 eV on Ni)", "before_relaxation": {"source": "a calculated one from the Open Quantum Materials Database", "space_group": "Cmmm", "cell": {"a": 6.963, "b": 9.752, "c": 3.121}, "sites": [["Cu", "2a", 0, 0, 0], ["Ni", "2b", 0.5, 0, 0], ["Pt", "4f", 0.25, 0.25, 0.5], ["O", "4j", 0, 0.1414, 0.5], ["O", "8p", 0.1958, 0.3751, 0]]}}, "values": {"formation_energy_eV_per_atom": -0.803, "energy_above_hull_meV_per_atom": 46, "band_gap_eV": 0.29, "gap_is_direct": false, "least_direct_gap_eV": 0.32, "density_g_per_cm3": 9.59, "volume_Å3_per_atom": 10.54, "magnetic_order": "antiferromagnetic", "kind_of_order_is_decided_in_this_method": true, "net_moment_μB_per_formula_unit": 0.0, "formation_energy_with_spin_orbit_eV_per_atom": -0.819, "band_gap_with_spin_orbit_eV": 0.31, "dimensions_of_bonding": 3, "is_polar": false, "nearest_neighbours_Å": {"Ni–O": 1.83, "Pt–O": 2.0, "Cu–O": 2.08}, "neighbours": {"Cu": "8 O (4 at 2.08 and 4 at 2.46 Å) [distorted CuO₈ cube]", "Ni": "4 O at 1.83 Å [NiO₄ square, angles 85 to 95°]", "Pt": "6 O (4 at 2.00 and 2 at 2.04 Å) [PtO₆ octahedron, angles 78 to 102°]", "O1": "2 Pt at 2.04 Å and 2 Cu at 2.08 Å", "O2": "1 Ni at 1.83 Å, 2 Pt at 2.00 Å and 1 Cu at 2.46 Å"}, "shortest_distances_of_other_pairs_Å": {"Cu–Cu": 3.11, "Ni–Ni": 3.11, "Pt–Pt": 3.11, "Cu–Pt": 3.37, "Ni–Pt": 3.37, "Cu–Ni": 3.48}, "lowest_mixture_of_other_formulas": [{"formula": "PtO2", "space_group": "Pnnm", "share_of_atoms": 0.6, "formation_energy_eV_per_atom": -0.724, "structure_is_from": "the Materials Project"}, {"formula": "CuO", "space_group": "C2/c", "share_of_atoms": 0.2, "formation_energy_eV_per_atom": -0.845, "structure_is_from": "the Materials Project"}, {"formula": "NiO", "space_group": "Fm-3m", "share_of_atoms": 0.2, "formation_energy_eV_per_atom": -1.234, "structure_is_from": "the Materials Project"}], "energy_above_that_mixture_meV_per_atom": 46}, "notes_on_the_results": {"notes": ["In a separate calculation of its elastic constants at 0 K, a strain lowered the structure's energy, so it came out mechanically unstable. These values are for it undistorted.", "Through its 8 O, Cu shares edges with 2 Cu, 2 Ni and 8 Pt. Through its 4 O, Ni shares edges with 2 Cu, and corners with 8 Pt. Through its 6 O, Pt shares edges with 4 Cu and 2 Pt, and corners with 4 Ni and 2 Pt (Pt–O–Pt 118°).", "Occupations of the d shells' natural orbitals, out of 1 for each spin, with U = 2.4 eV on Ni: Ni, 0.99, 0.98, 0.97, 0.93, 0.38 in both spins.", "Spin–orbit coupling changes the gap by at most a third, and on average narrows the direct gaps by under a third of the least one, so the bands are taken not to be inverted by it.", "The crystal has moments on Cu, which has no U, and in our tests on such compounds so narrow a gap in r²SCAN+U was typically a seventh of HSE06's."]}, "run_times": {"relaxation_and_ground_state": ["The learned potential PET-OMat, first guess at the structure, which DFT may not use (10 atoms): 10 s on 4 vCPUs (AMD EPYC).", "Our DFT code, r²SCAN+U single point, 22 runs: from 9 s (10 atoms, 168 k-points, light settings) to 38 s (20 atoms, 90 k-points, spin-polarised, light settings) on 4 vCPUs (AMD EPYC), summing to 6.9 min.", "Our DFT code, r²SCAN+U single point, 10 runs (spin-polarised): from 13 s (20 atoms, 108 k-points, light settings) to 44 s (20 atoms, 512 k-points) on 16 vCPUs (AMD EPYC), summing to 3.5 min.", "Our DFT code, r²SCAN+U relaxation, 19 runs (spin-polarised): from 16 s (10 atoms, 360 k-points, 6 steps) to 3.8 min (40 atoms, 256 k-points, 2 steps) on 16 vCPUs (AMD EPYC), summing to 18 min.", "Our DFT code, r²SCAN+U single point with band energies, 3 runs (20 atoms, spin-polarised): from 14 s (70 k-points, bands at 14 k-points) to 92 s (512 k-points, bands at 190 k-points) on 16 vCPUs (AMD EPYC), summing to 2.4 min.", "Our DFT code, r²SCAN+U+SOC single point with band energies, 2 runs (20 atoms, 70 k-points): 41 s (bands at 14 k-points) and 42 s (with a search for the band edges over many further k-points) on 16 vCPUs (AMD EPYC).", "Together these used 7.3 vCPU-hours."]}}